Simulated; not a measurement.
{"formula": "AuSbSe", "space_group": "C2/c", "property": "electronic permittivity and Born charges", "method": {"name": "HSE06 perturbation theory, with the ions held, on the structure from r²SCAN+rVV10", "program": "dft", "known_error": "In our tests of HSE06 on 19 crystals without moments, the electronic permittivity was typically 2% from the measured one, and at worst 35% too low."}, "notes": ["The structure's stability wasn't tested in HSE06.", "The values leave out spin–orbit coupling.", "The remaining notes are on the crystal's structure and ground state.", "Without spin–orbit coupling, a narrow gap in r²SCAN+rVV10 of a compound of Sb, Te, Hg or Tl can be too wide as well as too narrow."], "caution": "Some of these results are doubtful; see the notes after them.", "values": {"electronic_permittivity": null, "refractive_index": null, "principal_refractive_indices": null, "birefringence": null, "reflectance_below_the_gap": null, "electronic_polarisability_Å3_per_formula_unit": null, "electronic_permittivity_tensor": null, "born_charges_e": null}, "structure": {"cell": {"a": 11.485, "b": 4.456, "c": 11.889, "beta": 104.67}, "sites": [["Au", "8f", 0.1322, 0.2176, 0.1316], ["Sb", "8f", 0.0358, 0.2174, 0.9016], ["Se", "8f", 0.2008, 0.1337, 0.3546]], "relaxed_in": "r²SCAN+rVV10", "starting_structure": "a guess, made by putting other elements into another crystal's structure, and relaxing or resizing it with learned potentials"}, "ground_state": {"method": "r²SCAN+rVV10", "program": "dft", "energy_above_hull_meV_per_atom": 1, "magnetic_order": "none"}, "notes_on_the_results": {"notes": ["The numbers that follow are only as calculated, and are too unsure to count as results. The response to a field didn't converge with the k-points of our usual mesh, and no finer one was run.", "Electronic permittivity ε∞, with the ions held: 15.62 along b, and from 18.25 to 21.48 in the plane of a and c, with a mean of 18.45. Well below the gap and above the vibrations, the mean gives a refractive index of 4.295, and the birefringence is 0.682.", "Born charges in e, as means over directions: Au +0.69 (principal values +0.16, +0.87 and +1.05), Sb +2.08 (principal values +1.46, +2.13 and +2.65), Se −2.77 (principal values −3.78, −2.92 and −1.62).", "Where the gap without exact exchange is narrow or closed, as it is here, HSE06's electronic permittivity can be far off.", "The remaining notes are on the crystal's structure and ground state.", "Learned potentials relaxed some other structures of this formula and put them higher, and DFT didn't calculate them, so one may still be lower."]}, "run_times": {"this_property": ["HSE06 single point (12 atoms, 30 k-points): 40 s on 16 vCPUs (Intel Xeon).", "HSE06 DFPT permittivity and Born charges with their ground state (12 atoms, 30 k-points): 21 min on 32 vCPUs (Intel Xeon).", "Together these used 11 vCPU-hours."]}}